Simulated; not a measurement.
{"formula": "ScNiRuAl", "space_group": "F-43m", "property": "plasma frequency and Fermi velocity", "method": {"name": "r²SCAN", "program": "The DFT code and BoltzTraP2 26.3.1", "known_error": "In our tests on 28 metals, its plasma frequencies missed the measured ones by 13% in the median and were mostly too high, most of all in the magnets Fe and FeSn, at 1.7 and 2.6 times the measured."}, "notes": ["BoltzTraP2 interpolated the bands from 752 irreducible k-points. The sums over the Fermi surface are at 300 K, without spin–orbit coupling. The plasma frequency is Drude's, unscreened. All electrons are taken to have one mean free path λ, which isn't calculated. Correlations that make electrons heavier are left out."], "structure": {"cell": {"a": 6.09}, "sites": [["Sc", "4a", 0, 0, 0], ["Ni", "4c", 0.25, 0.25, 0.25], ["Ru", "4d", 0.75, 0.75, 0.75], ["Al", "4b", 0.5, 0.5, 0.5]], "relaxed_in": "r²SCAN", "starting_structure": "a calculated one from the Open Quantum Materials Database"}, "values": {"plasma_frequency_eV": 2.6, "rms_fermi_velocity_1e5_m_per_s": 4.45, "resistivity_times_mean_free_path_1e-16_ohm_m2": 36.3}, "ground_state": {"method": "r²SCAN", "program": "dft", "energy_above_hull_meV_per_atom": 8, "magnetic_order": "none"}, "notes_on_the_results": {"notes": ["On their own k-mesh, these sums have 0.18 states per eV and atom at the Fermi level."]}, "run_times": {"this_property": ["r²SCAN single point with band energies, 7 runs (4 atoms, 9×9×9 k-mesh): from 6 s (bands at 56 k-points) to 16 s (bands at 752 k-points) on 4 vCPUs (AMD EPYC), summing to 77 s.", "BoltzTraP2, band interpolation and Boltzmann transport, 4 runs (4 atoms, 5 bands): from 7 s (56 irreducible k-points) to 15 s (752 irreducible k-points) on 4 vCPUs (AMD EPYC), summing to 37 s.", "Together these used 7.6 vCPU-minutes."]}}